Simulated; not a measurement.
{"series": "Crystals of M2(C4H14NSi2)6 (C4H14NSi2 is C[SiH](C)[N-][SiH](C)C)", "what_changes": "the metal M, or the crystal's form", "about": "These values are gathered from the members' own records, and the series may have further members that aren't given here. A pair of members is compared in the methods that have both. The methods disagree on it if two put it in opposite orders, each by more than any stated margin, and it's otherwise too close to tell if one is within that margin. Signs are counted likewise. A percentage is null where the mean size is within the margin. Agreement between methods doesn't show that they're right.", "quantities": [{"quantity": "the static energy of sublimation, in kJ/mol", "methods_and_checks": ["Plane-wave PAW DFT in VASP 6.6.1, at 520 eV, without spin–orbit coupling. rev-vdW-DF2 relaxed the crystal, with its cell and in its starting symmetry unless a mode at Γ proved clearly unstable, and the free molecule. r²SCAN-D4, r²SCAN+rVV10 and, in all but the dearest crystals, PBE0-D4 are single points on those structures. The compound is taken to stay this crystal and to evaporate whole: melting, other crystal forms, the loss of a ligand and decomposition weren't calculated, so a value doesn't show that it can be sublimed. In a check against measurements, rev-vdW-DF2 met our marks for enthalpies and temperatures, but missed our mark for changes between like compounds. They're mostly halides, carbonyls, cyclopentadienyls and β-diketonates, with no amide or alkoxide. Some vibrations, single points and gases' shapes were redone after its first scores. On 69 measured crystals the enthalpy's mean error was 13% in rev-vdW-DF2, 13% in r²SCAN-D4, 19% in r²SCAN+rVV10 and 11% in PBE0-D4, with biases of +8%, +3%, +17% and +3%. Part of that is the measurements', as two of one compound differ by 13% on average, in the 39 that have several. In rev-vdW-DF2 the change between 92 like pairs was off by 14 kJ/mol (81% of its mean size), with the right sign in 40 of the 53 changes of 10 kJ/mol or more. On 29, the kelvins at which a measured pressure is reached were off by 8%, 12%, 8% and 12%, in that order of methods, and the pressures by a mean 1.0, 1.6, 1.0 and 1.7 powers of ten. For the 16 metal-organics, hypothetical packings included, log10 of the calculated pressure over the measured one averaged +1.2, +1.9, +0.1 and +2.4, and 9 M(acac)3's entropies of sublimation were 12 to 20% too high, which r²SCAN+rVV10's high enthalpies offset. Hypothetical packings were off by 24% in 25 enthalpies and 15% in 6 temperatures, in rev-vdW-DF2. The worst temperature, ZrBr4's, was off by -44%."], "members": [{"member": "Y2(C4H14NSi2)6 in P-1, COD 4074244", "rev-vdW-DF2": 201.0, "r²SCAN-D4": 170.3, "r²SCAN+rVV10": 196.6, "PBE0-D4": 169.5}, {"member": "La2(C4H14NSi2)6 in P-1, COD 4070633", "rev-vdW-DF2": 197.4, "r²SCAN-D4": 170.0, "r²SCAN+rVV10": 193.9, "PBE0-D4": 172.6}], "agreement": {"margin": 2.0, "all methods": {"on_each_member's_sign": {"agree": 2, "disagree": 0}, "on_each_pair's_order": {"agree": 0, "disagree": 1}}, "r²SCAN-D4 against rev-vdW-DF2": {"on_each_member's_sign": {"agree": 2, "disagree": 0}, "on_each_pair's_order": {"agree": 0, "disagree": 0, "too_close_to_tell": 1}, "mean_difference": -29.0, "mean_absolute_difference_as_percent_of_the_mean_size": 14.6, "mean_absolute_difference_in_changes_between_members_as_percent_of_their_mean_size": 91.7}, "r²SCAN+rVV10 against rev-vdW-DF2": {"on_each_member's_sign": {"agree": 2, "disagree": 0}, "on_each_pair's_order": {"agree": 1, "disagree": 0}, "mean_difference": -3.95, "mean_absolute_difference_as_percent_of_the_mean_size": 2.0, "mean_absolute_difference_in_changes_between_members_as_percent_of_their_mean_size": 25.0}, "PBE0-D4 against rev-vdW-DF2": {"on_each_member's_sign": {"agree": 2, "disagree": 0}, "on_each_pair's_order": {"agree": 0, "disagree": 1}, "mean_difference": -28.2, "mean_absolute_difference_as_percent_of_the_mean_size": 14.1, "mean_absolute_difference_in_changes_between_members_as_percent_of_their_mean_size": 186.1}}}, {"quantity": "the temperature at which the crystal's vapour pressure is 133 Pa, in K", "methods_and_checks": ["Plane-wave PAW DFT in VASP 6.6.1, at 520 eV, without spin–orbit coupling. rev-vdW-DF2 relaxed the crystal, with its cell and in its starting symmetry unless a mode at Γ proved clearly unstable, and the free molecule. r²SCAN-D4, r²SCAN+rVV10 and, in all but the dearest crystals, PBE0-D4 are single points on those structures. The compound is taken to stay this crystal and to evaporate whole: melting, other crystal forms, the loss of a ligand and decomposition weren't calculated, so a value doesn't show that it can be sublimed. Every method shares rev-vdW-DF2's harmonic vibrations. The crystal has no thermal expansion or disorder, which overstates the entropy of sublimation and the pressure. The gas is ideal, with one conformer and any mirror image. Above its melting point the real pressure is the liquid's, which is lower. In a check against measurements, rev-vdW-DF2 met our marks for enthalpies and temperatures, but missed our mark for changes between like compounds. They're mostly halides, carbonyls, cyclopentadienyls and β-diketonates, with no amide or alkoxide. Some vibrations, single points and gases' shapes were redone after its first scores. On 69 measured crystals the enthalpy's mean error was 13% in rev-vdW-DF2, 13% in r²SCAN-D4, 19% in r²SCAN+rVV10 and 11% in PBE0-D4, with biases of +8%, +3%, +17% and +3%. Part of that is the measurements', as two of one compound differ by 13% on average, in the 39 that have several. In rev-vdW-DF2 the change between 92 like pairs was off by 14 kJ/mol (81% of its mean size), with the right sign in 40 of the 53 changes of 10 kJ/mol or more. On 29, the kelvins at which a measured pressure is reached were off by 8%, 12%, 8% and 12%, in that order of methods, and the pressures by a mean 1.0, 1.6, 1.0 and 1.7 powers of ten. For the 16 metal-organics, hypothetical packings included, log10 of the calculated pressure over the measured one averaged +1.2, +1.9, +0.1 and +2.4, and 9 M(acac)3's entropies of sublimation were 12 to 20% too high, which r²SCAN+rVV10's high enthalpies offset. Hypothetical packings were off by 24% in 25 enthalpies and 15% in 6 temperatures, in rev-vdW-DF2. The worst temperature, ZrBr4's, was off by -44%."], "members": [{"member": "Y2(C4H14NSi2)6 in P-1, COD 4074244", "rev-vdW-DF2": 418.0, "r²SCAN-D4": 373.0, "r²SCAN+rVV10": 423.0, "PBE0-D4": 392.0}, {"member": "La2(C4H14NSi2)6 in P-1, COD 4070633", "rev-vdW-DF2": 426.0, "r²SCAN-D4": 381.0, "r²SCAN+rVV10": 425.0, "PBE0-D4": 409.0}], "agreement": {"margin": 5.0, "all methods": {"on_each_member's_sign": {"agree": 2, "disagree": 0}, "on_each_pair's_order": {"agree": 0, "disagree": 0, "too_close_to_tell": 1}}, "r²SCAN-D4 against rev-vdW-DF2": {"on_each_member's_sign": {"agree": 2, "disagree": 0}, "on_each_pair's_order": {"agree": 1, "disagree": 0}, "mean_difference": -45.0, "mean_absolute_difference_as_percent_of_the_mean_size": 10.7, "mean_absolute_difference_in_changes_between_members_as_percent_of_their_mean_size": 0.0}, "r²SCAN+rVV10 against rev-vdW-DF2": {"on_each_member's_sign": {"agree": 2, "disagree": 0}, "on_each_pair's_order": {"agree": 0, "disagree": 0, "too_close_to_tell": 1}, "mean_difference": 2.0, "mean_absolute_difference_as_percent_of_the_mean_size": 0.7, "mean_absolute_difference_in_changes_between_members_as_percent_of_their_mean_size": 75.0}, "PBE0-D4 against rev-vdW-DF2": {"on_each_member's_sign": {"agree": 2, "disagree": 0}, "on_each_pair's_order": {"agree": 1, "disagree": 0}, "mean_difference": -21.5, "mean_absolute_difference_as_percent_of_the_mean_size": 5.1, "mean_absolute_difference_in_changes_between_members_as_percent_of_their_mean_size": 112.5}}}]}